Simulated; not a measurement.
{"formula": "Y3Ni4Al2", "space_group": "C2/m", "property": "surface energy and work function", "of": {"face": "(1 0 0)", "termination": "half a plane of Y, with Ni at 0.82 Å beneath it as cut"}, "method": {"name": "r²SCAN on a slab", "program": "dft", "known_error": "In our r²SCAN tests, work functions were 0.2 eV too low on average and up to 0.7 (37 faces of 16 crystals), and five elements' mean surface energies within 21% of measurement; compounds' are untested."}, "notes": ["The slab has no spin, so any moment that Ni would take up at the face is left out.", "The surface stress is rough: in our test on one face of a metal, it went from 0.8 to 1.9 N/m with the mesh and the thickness.", "The cut leaves half of one plane on each side, and a face that ends in a whole plane can have very different values.", "The cut breaks 24.0 Y–Ni (2.79 to 3.20 Å), 15.0 Y–Al (3.09 to 3.38 Å), 3.0 Ni–Ni (2.56 Å) and 3.0 Y–Y (3.32 Å) bonds per nm², for the two new faces together.", "The slab is bare and stoichiometric. A learned potential (PET-OMat) chose its cut and starting positions, from which r²SCAN relaxed it. A reconstruction may have been missed, and no other thickness was tried."], "structure": {"cell": {"a": 9.772, "b": 4.085, "c": 8.15, "beta": 97.93}, "sites": [["Y", "2a", 0, 0, 0], ["Y", "4i", 0.3747, 0, 0.6187], ["Ni", "4i", 0.0845, 0, 0.6347], ["Ni", "4i", 0.2663, 0, 0.913], ["Al", "4i", 0.3221, 0, 0.213]], "relaxed_in": "r²SCAN", "starting_structure": "a calculated one from the Open Quantum Materials Database", "slab": {"atoms": 54, "thickness_A": 14.5, "surface_cell": {"a": 4.09, "b": 16.3, "gamma": 90.0}}}, "values": {"surface_energy_J_per_m2": 1.42, "work_function_eV": 3.02, "tensile_surface_stress_averaged_over_directions_N_per_m": 0.7, "outer_atoms_move_out_from_slab_middle_A": {"Y": -0.36}}, "ground_state": {"method": "r²SCAN", "program": "dft", "energy_above_hull_meV_per_atom": 0, "magnetic_order": "none"}, "notes_on_the_results": {"notes": ["Another cut of this face gives 1.43 J/m², as the mean of its two sides."]}, "run_times": {"this_property": ["The learned potential PET-OMat, first guess at the structure, which DFT may not use (9 atoms): 7 s on 4 vCPUs (AMD EPYC).", "The learned potential PET-OMat, screening and relaxations of candidate slabs, 4 runs (at most 112 atoms): from 35 s (1 face) to 4.1 min (16 faces) on 16 vCPUs, summing to 6.3 min.", "r²SCAN relaxation in a fixed cell, 4 runs (cell with vacuum): from 16 s (18 atoms, 81 k-points, 5 steps) to 74 s (54 atoms, 27 k-points, 5 steps) on 16 vCPUs (AMD EPYC), summing to 2.5 min.", "r²SCAN single point, 8 runs: from 15 s (9 atoms, 1,764 k-points) to 2.1 min (54 atoms, 56 k-points, cell with vacuum) on 16 vCPUs, summing to 6.3 min.", "Together these used 4.0 vCPU-hours.", "These runs were for 4 cuts of its faces together."]}}